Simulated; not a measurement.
{"formula": "Ba6AuGa2N", "space_group": "P2_1/c", "property": "magnetic ground state among collinear orders", "method": {"name": "r²SCAN", "program": "dft", "known_error": "On metals with no moment on V to Ni or in an f shell in our tests, it told rightly whether a magnet has a net moment or is an antiferromagnet in 4 of 7, gave moments to 7 of 18 that have no magnetic order, and made weak magnets' moments several times too large. Its competing phases and elements may have used any of our builds. Put on one zero, their energies agreed within 0.13 meV per atom in nine of ten, but about one magnetic run in fifty ended in another state."}, "notes": ["The moments are spins alone, and a site's is that within a sphere whose radius is about 0.4 of its atom's shortest bond.", "A label such as Ba1 counts that element's sites, in the structure's order.", "The values with spin–orbit coupling rest on a further run, with no atom moved and the spins started along c. All the others leave it out.", "r²SCAN can give a metal moments that are too large, or that the real one lacks, and can choose the wrong order."], "caution": "Some of these results are doubtful; see the notes after them.", "structure": {"cell": {"a": 7.886, "b": 8.43, "c": 13.888, "beta": 124.31}, "sites": [["Ba", "4e", 0.1549, 0.169, 0.4441], ["Ba", "4e", 0.2855, 0.7122, 0.4478], ["Ba", "4e", 0.3759, 0.0296, 0.2725], ["Au", "2a", 0, 0, 0], ["Ga", "4e", 0.2244, 0.0821, 0.7526], ["N", "2d", 0.5, 0, 0.5]], "relaxed_in": "r²SCAN", "starting_structure": "a calculated one from the Alexandria database"}, "values": {"magnetic_order": "ferromagnetic", "kind_of_order_is_decided_in_this_method": true, "net_moment_μB_per_formula_unit": 2.0, "magnetisation_T": 0.061, "site_moments_μB": {"Ba1": 0.03, "Ga": 0.43}, "spin_polarisation_at_fermi_level_percent": -97, "whole_band_gap_of_the_insulating_spin_eV": 0.23, "with_spin_orbit": {"sizes_of_spin_moments_μB": {"Ga": 0.44}, "net_spin_moment_μB_per_formula_unit": 2.0}, "without_it_on_the_same_k_points": {"sizes_of_spin_moments_μB": {"Ga": 0.43}, "net_spin_moment_μB_per_formula_unit": 2.0}, "list_of_orders": [{"order": "parallel spins", "energy_meV_per_magnetic_atom": 0}, {"order": "spins opposed in none of the Ga–Ga pairs at 5.48 Å and half at 5.86 Å", "energy_meV_per_magnetic_atom": 23}, {"order": "spins opposed in none of the Ga–Ga pairs at 5.48 Å and all at 5.86 Å (0.3 μB on Ga)", "energy_meV_per_magnetic_atom": 31}, {"order": "spins opposed in half of the Ga–Ga pairs at 5.48 Å and none at 5.86 Å (0.3 μB on Ga)", "energy_meV_per_magnetic_atom": 35}, {"order": "spins opposed in all of the Ga–Ga pairs at 5.48 Å and all at 5.86 Å (0.3 μB on Ga)", "energy_meV_per_magnetic_atom": 35}]}, "ground_state": {"method": "r²SCAN", "program": "dft", "energy_above_hull_meV_per_atom": 74}, "notes_on_the_results": {"notes": ["By their coarse meshes of k-points, the list's energies can be several meV off.", "The polarisation is averaged over about 0.1 eV, and is negative since it favours the minority spin.", "This is the lowest state found from 14 collinear starts. The list's distances and energies, per Ga, are from rougher runs with fewer k-points, on the structure relaxed from parallel spins. With the two compared states relaxed and with the full k-points, the best other state lies 19.0 meV per Ga higher. The list leaves out further states, from +35 up.", "It is a half-metal, with its gap in the majority spin."]}}